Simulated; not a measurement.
{"formula": "Pd3Zn4", "space_group": "Immm", "property": "Bader charges", "method": {"name": "r²SCAN, with Bader's analysis of the density", "program": "our DFT code", "known_error": "In our tests on over 100 crystals, our DFT code's and VASP's mean charges of an element differed by 0.01 e in the median, and by about 0.3 e at most, in perchlorates, where our DFT code's match a calculation with all the electrons."}, "notes": ["Sites are numbered by element in the order of the structure's list, and are given only where an element's atoms differ by 0.05 e or more.", "A Bader charge is not an oxidation state: in a salt it's usually smaller, and in an alloy it also counts how the atoms share the space.", "Our own script averages the atoms' charges, and gives any maximum of the density on a bond between two like atoms of a non-metal or metalloid to those atoms.", "Electrons between the atoms, as in an electride, count as an atom's unless the density has a maximum there."], "structure": {"cell": {"a": 2.901, "b": 3.314, "c": 20.261}, "sites": [["Pd", "2a", 0, 0, 0], ["Pd", "4i", 0, 0, 0.1444], ["Zn", "4i", 0, 0, 0.2851], ["Zn", "4i", 0, 0, 0.4281]], "relaxed_in": "r²SCAN", "starting_structure": "a calculated one from the Alexandria database"}, "values": {"mean_charges_e": {"Pd": -0.51, "Zn": 0.39}, "charges_of_unlike_sites_e": {"Pd1": -0.48, "Pd2": -0.53, "Zn1": 0.3, "Zn2": 0.47}, "mean_basin_volumes_Å3": {"Pd": 16.9, "Zn": 11.7}}, "ground_state": {"method": "r²SCAN", "program": "our DFT code", "energy_above_hull_meV_per_atom": 15, "magnetic_order": "none"}, "run_times": {"this_property": ["Our DFT code, r²SCAN single point with Bader charges (7 atoms, 960 k-points): 40 s on 4 vCPUs (AMD EPYC)."]}}